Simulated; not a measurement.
{"material": "monolayer WS₂ on ZrTe₂", "family": "contacts to monolayer semiconductors", "design": {"channel": "WS2", "contact": "ZrTe2", "face": null}, "system": "monolayer WS₂ on ZrTe₂", "channel": "WS₂", "contact": "ZrTe₂", "contact_structure": "1T", "contact_face": "(0001)", "method": "One unstrained sheet on a slab of the contact, relaxed in r²SCAN+rVV10 by our DFT code, with 0.1 eV of Gaussian smearing, from a structure that the learned potential PET-MAD had chosen and relaxed. The free sheet's HSE06 band edges, with spin–orbit shifts from r²SCAN in VASP, are placed by the electrostatic potential at the sheet's innermost atoms. The values are the cells' weighted mean.", "check_against_measurements": {"summary": "Against published spectra of 18 monolayers on clean conductors (such as those of Bruix et al.), hole barriers were 0.20 eV off (root mean square, and 0.64 at worst), and the change from one channel to another 0.13 eV off, while three monolayer transistors' electron barriers (Xing et al. and Liu et al.) were 0.16 to 0.63 eV under the calculated ones. The change from one contact to another is much less sure: in those spectra it was 0.23 eV off, no better than predicting no change (0.20), and in devices, mostly of thicker flakes that were calculated as one sheet, it was 0.34 eV off against 0.42, a gain that rests on one laboratory's series, with only 5 of 14 large calculated changes measured at half their size or more. One more measured contact gave no result, as its relaxation didn't settle. A later comparison, with one spectrum each of MoSSe, WSSe, PtTe₂, phosphorene, arsenene and PbI₂ (such as that of Sakano et al.), was worse: their hole barriers were 0.38 eV off (0.73 for phosphorene), and a change of channel 0.41 eV, against 0.73 for predicting none. Beyond those, only the dichalcogenides of Mo and W, PtSe₂, InSe and GaSe were compared. The other properties, the metallic compounds and most of the other contacts weren't.", "properties": {"electron barrier": {"bar": "missed, with an error of 0.23 eV in a change of contact in spectra, against 0.20 for predicting no change, though it met the bar in devices and, over all the spectra, for a change of channel", "least_change_taken_as_resolved": "0.45 eV"}, "hole barrier": {"bar": "missed, with an error of 0.23 eV in a change of contact in spectra, against 0.20 for predicting no change, though it met the bar in devices and, over all the spectra, for a change of channel", "least_change_taken_as_resolved": "0.45 eV"}}, "failed": {"a barrier's change between two contacts, against spectra": "an error in a change of 0.23 eV, against a bar of 0.40 and 0.20 for predicting no change, though it beat that against devices"}}, "limits": "This is an ideal, clean and static contact to an undoped sheet, unlike a metal that is evaporated straight onto one. The free sheet's edges are moved rigidly, which leaves out the contact's screening of the gap and the mixing of their states. Barriers read from transistors can be far lower. Only pure Fe, Co and Ni have spin, and no charge density wave is looked for. The sheet can shift one thin slab's work function by up to about 0.3 eV.", "definitions": "The electron barrier is the sheet's conduction edge less the Fermi level, and the hole barrier the Fermi level less its valence edge. The spacing is between the two facing planes of atoms. The work of separation parts the two without letting either relax.", "free_sheet": {"structure": "2H", "lattice_A": [3.17, 3.17], "ionisation_energy_eV": 5.89, "electron_affinity_eV": 3.823}, "values": {"electron_barrier_eV": 1.167, "hole_barrier_eV": 0.9, "work_function_of_slab_underside_eV": 5.034, "vacuum_level_change_on_adding_sheet_eV": -0.035, "rigid_work_of_separation_J_per_m2": 0.265, "spacing_between_outer_planes_A": 3.518}, "cells": [{"contact_thickness": "2 layers", "contact_strains": [-0.0007, -0.0007], "area_A2": 165.3, "weight": 1, "values": {"electron_barrier_eV": 1.167, "hole_barrier_eV": 0.9, "work_function_of_slab_underside_eV": 5.034, "vacuum_level_change_on_adding_sheet_eV": -0.035, "rigid_work_of_separation_J_per_m2": 0.265, "spacing_between_outer_planes_A": 3.518}, "largest_force_eV_per_A": 0.01, "structure_from_learned_potential": {"cell_A": [[-11.093, 8.235, 0.0], [-1.585, -13.725, 0.0], [0.0, 0.0, 31.178]], "symbols": ["W", "S", "S", "W", "S", "S", "W", "S", "S", "W", "S", "S", "W", "S", "S", "W", "S", "S", "W", "S", "S", "W", "S", "S", "W", "S", "S", "W", "S", "S", "W", "S", "S", "W", "S", "S", "W", "S", "S", "W", "S", "S", "W", "S", "S", "W", "S", "S", "W", "S", "S", "W", "S", "S", "W", "S", "S", "Te", "Te", "Te", "Te", "Te", "Te", "Te", "Te", "Te", "Te", "Te", "Te", "Zr", "Zr", "Zr", "Zr", "Zr", "Zr", "Zr", "Zr", "Zr", "Zr", "Zr", "Zr", "Te", "Te", "Te", "Te", "Te", "Te", "Te", "Te", "Te", "Te", "Te", "Te", "Te", "Te", "Te", "Te", "Te", "Te", "Te", "Te", "Te", "Te", "Te", "Te", "Zr", "Zr", "Zr", "Zr", "Zr", "Zr", "Zr", "Zr", "Zr", "Zr", "Zr", "Zr", "Te", "Te", "Te", "Te", "Te", "Te", "Te", "Te", "Te", "Te", "Te", "Te"], "positions_A": [[-16.566, -11.496, 22.574], [-16.562, -9.659, 24.123], [-16.567, -9.674, 20.998], [-18.149, -8.753, 22.56], [-18.149, -6.928, 24.129], [-18.141, -6.915, 21.006], [-19.731, -6.009, 22.57], [-19.742, -4.19, 24.152], [-19.715, -4.165, 21.033], [-11.808, -14.243, 22.552], [-11.817, -12.42, 24.125], [-11.796, -12.405, 21.002], [-13.394, -11.498, 22.559], [-13.4, -9.668, 24.12], [-13.387, -9.669, 20.995], [-14.979, -8.752, 22.554], [-14.973, -6.927, 24.123], [-14.981, -6.914, 20.997], [-16.562, -6.006, 22.574], [-16.554, -4.188, 24.157], [-16.567, -4.161, 21.038], [-18.146, -3.263, 22.612], [-18.15, -1.431, 24.178], [-18.145, -1.434, 21.062], [-19.734, -0.52, 22.608], [-19.743, 1.326, 24.15], [-19.727, 1.292, 21.03], [-10.223, -11.5, 22.584], [-10.24, -9.67, 24.15], [-10.205, -9.67, 21.031], [-11.81, -8.754, 22.569], [-11.814, -6.92, 24.126], [-11.805, -6.928, 21.002], [-13.394, -6.006, 22.56], [-13.381, -4.18, 24.129], [-13.407, -4.168, 21.005], [-14.978, -3.259, 22.591], [-14.964, -1.43, 24.157], [-14.996, -1.427, 21.038], [-16.565, -0.516, 22.614], [-16.561, 1.329, 24.155], [-16.572, 1.296, 21.036], [-18.152, 2.226, 22.586], [-18.153, 4.07, 24.126], [-18.145, 4.041, 21.002], [-10.227, -6.008, 22.567], [-10.225, -4.171, 24.116], [-10.226, -4.186, 20.99], [-11.81, -3.26, 22.553], [-11.801, -1.434, 24.119], [-11.818, -1.425, 20.993], [-13.394, -0.515, 22.573], [-13.389, 1.318, 24.13], [-13.403, 1.312, 21.006], [-8.641, -3.264, 22.551], [-8.645, -1.437, 24.117], [-8.628, -1.429, 20.99], [0.015, -0.003, 17.475], [-5.54, 4.119, 17.46], [-3.954, 0.444, 17.47], [-2.367, -3.205, 17.474], [-0.782, -6.866, 17.476], [-9.507, 4.58, 17.468], [-7.928, 0.91, 17.468], [-6.334, -2.743, 17.476], [-4.736, -6.399, 17.47], [-3.147, -10.076, 17.47], [-10.291, -2.289, 17.473], [-8.705, -5.934, 17.467], [-2.097, -0.924, 15.707], [-7.657, 3.196, 15.707], [-6.068, -0.461, 15.706], [-4.48, -4.114, 15.706], [-2.895, -7.784, 15.709], [-11.617, 3.652, 15.705], [-10.036, -0.008, 15.699], [-8.44, -3.657, 15.698], [-6.855, -7.317, 15.708], [-5.269, -10.989, 15.712], [-12.398, -3.214, 15.701], [-10.816, -6.866, 15.703], [-11.349, 5.945, 13.931], [-5.802, 1.829, 13.936], [-4.216, -1.829, 13.932], [-2.634, -5.492, 13.933], [-12.145, -0.918, 13.928], [-9.767, 2.287, 13.93], [-8.179, -1.37, 13.926], [-6.591, -5.031, 13.93], [-5.008, -8.696, 13.937], [-3.425, -12.356, 13.933], [-10.554, -4.577, 13.925], [-8.969, -8.236, 13.933], [0.0, 0.0, 10.539], [-5.547, 4.117, 10.539], [-3.962, 0.458, 10.539], [-2.377, -3.202, 10.539], [-0.792, -6.862, 10.539], [-9.509, 4.575, 10.539], [-7.924, 0.915, 10.539], [-6.339, -2.745, 10.539], [-4.754, -6.405, 10.539], [-3.17, -10.065, 10.539], [-10.301, -2.287, 10.539], [-8.716, -5.947, 10.539], [-2.113, -0.915, 8.771], [-7.66, 3.202, 8.771], [-6.075, -0.458, 8.771], [-4.49, -4.117, 8.771], [-2.905, -7.777, 8.771], [-11.622, 3.66, 8.771], [-10.037, 0.0, 8.771], [-8.452, -3.66, 8.771], [-6.867, -7.32, 8.771], [-5.283, -10.98, 8.771], [-12.414, -3.202, 8.771], [-10.829, -6.862, 8.771], [-11.358, 5.947, 7.0], [-5.811, 1.83, 7.0], [-4.226, -1.83, 7.0], [-2.641, -5.49, 7.0], [-12.15, -0.915, 7.0], [-9.773, 2.287, 7.0], [-8.188, -1.372, 7.0], [-6.603, -5.032, 7.0], [-5.018, -8.692, 7.0], [-3.434, -12.352, 7.0], [-10.565, -4.575, 7.0], [-8.98, -8.235, 7.0]]}, "structure_after_dft": {"cell_A": [[-11.093, 8.235, 0.0], [-1.585, -13.725, 0.0], [0.0, 0.0, 31.178]], "symbols": ["W", "S", "S", "W", "S", "S", "W", "S", "S", "W", "S", "S", "W", "S", "S", "W", "S", "S", "W", "S", "S", "W", "S", "S", "W", "S", "S", "W", "S", "S", "W", "S", "S", "W", "S", "S", "W", "S", "S", "W", "S", "S", "W", "S", "S", "W", "S", "S", "W", "S", "S", "W", "S", "S", "W", "S", "S", "Te", "Te", "Te", "Te", "Te", "Te", "Te", "Te", "Te", "Te", "Te", "Te", "Zr", "Zr", "Zr", "Zr", "Zr", "Zr", "Zr", "Zr", "Zr", "Zr", "Zr", "Zr", "Te", "Te", "Te", "Te", "Te", "Te", "Te", "Te", "Te", "Te", "Te", "Te", "Te", "Te", "Te", "Te", "Te", "Te", "Te", "Te", "Te", "Te", "Te", "Te", "Zr", "Zr", "Zr", "Zr", "Zr", "Zr", "Zr", "Zr", "Zr", "Zr", "Zr", "Zr", "Te", "Te", "Te", "Te", "Te", "Te", "Te", "Te", "Te", "Te", "Te", "Te"], "positions_A": [[-16.565, -11.494, 22.514], [-16.558, -9.656, 24.06], [-16.569, -9.673, 20.932], [-18.147, -8.749, 22.498], [-18.144, -6.926, 24.069], [-18.142, -6.91, 20.943], [-19.729, -6.005, 22.512], [-19.74, -4.19, 24.098], [-19.713, -4.161, 20.975], [-11.807, -14.24, 22.495], [-11.818, -12.418, 24.067], [-11.795, -12.404, 20.94], [-13.393, -11.496, 22.497], [-13.4, -9.667, 24.057], [-13.385, -9.668, 20.928], [-14.977, -8.75, 22.488], [-14.969, -6.928, 24.06], [-14.98, -6.91, 20.932], [-16.559, -6.003, 22.514], [-16.55, -4.189, 24.102], [-16.567, -4.155, 20.98], [-18.144, -3.26, 22.559], [-18.149, -1.431, 24.128], [-18.143, -1.432, 21.01], [-19.732, -0.518, 22.555], [-19.741, 1.327, 24.096], [-19.724, 1.293, 20.974], [-10.22, -11.498, 22.527], [-10.241, -9.67, 24.094], [-10.201, -9.67, 20.971], [-11.806, -8.754, 22.507], [-11.812, -6.922, 24.066], [-11.8, -6.926, 20.938], [-13.39, -6.005, 22.498], [-13.377, -4.182, 24.072], [-13.406, -4.164, 20.946], [-14.975, -3.257, 22.536], [-14.961, -1.429, 24.104], [-14.998, -1.425, 20.983], [-16.563, -0.514, 22.562], [-16.558, 1.333, 24.101], [-16.574, 1.296, 20.979], [-18.15, 2.229, 22.53], [-18.149, 4.073, 24.069], [-18.147, 4.043, 20.942], [-10.223, -6.008, 22.51], [-10.222, -4.171, 24.061], [-10.224, -4.184, 20.933], [-11.807, -3.259, 22.498], [-11.8, -1.432, 24.064], [-11.818, -1.425, 20.937], [-13.394, -0.513, 22.517], [-13.387, 1.322, 24.071], [-13.405, 1.31, 20.944], [-8.638, -3.261, 22.495], [-8.643, -1.435, 24.061], [-8.629, -1.426, 20.933], [0.006, -0.005, 17.439], [-5.545, 4.119, 17.424], [-3.959, 0.444, 17.432], [-2.372, -3.203, 17.442], [-0.789, -6.862, 17.439], [-9.517, 4.582, 17.435], [-7.935, 0.911, 17.434], [-6.335, -2.742, 17.439], [-4.738, -6.396, 17.433], [-3.155, -10.074, 17.431], [-10.296, -2.29, 17.44], [-8.71, -5.934, 17.434], [-2.106, -0.919, 15.662], [-7.664, 3.203, 15.667], [-6.076, -0.456, 15.664], [-4.484, -4.11, 15.662], [-2.9, -7.78, 15.664], [-11.622, 3.659, 15.662], [-10.041, -0.003, 15.663], [-8.446, -3.653, 15.662], [-6.86, -7.313, 15.667], [-5.277, -10.985, 15.668], [-12.404, -3.209, 15.662], [-10.822, -6.86, 15.664], [-11.352, 5.947, 13.891], [-5.81, 1.831, 13.897], [-4.223, -1.828, 13.891], [-2.638, -5.49, 13.891], [-12.147, -0.918, 13.89], [-9.772, 2.288, 13.892], [-8.186, -1.37, 13.89], [-6.597, -5.03, 13.892], [-5.014, -8.694, 13.897], [-3.43, -12.355, 13.893], [-10.558, -4.575, 13.889], [-8.975, -8.233, 13.896], [0.0, 0.0, 10.678], [-5.547, 4.117, 10.678], [-3.962, 0.458, 10.678], [-2.377, -3.202, 10.678], [-0.792, -6.862, 10.678], [-9.509, 4.575, 10.678], [-7.924, 0.915, 10.678], [-6.339, -2.745, 10.678], [-4.754, -6.405, 10.678], [-3.17, -10.065, 10.678], [-10.301, -2.287, 10.678], [-8.716, -5.947, 10.678], [-2.113, -0.915, 8.909], [-7.66, 3.202, 8.909], [-6.075, -0.458, 8.909], [-4.49, -4.117, 8.909], [-2.905, -7.777, 8.909], [-11.622, 3.66, 8.909], [-10.037, 0.0, 8.909], [-8.452, -3.66, 8.909], [-6.867, -7.32, 8.909], [-5.283, -10.98, 8.909], [-12.414, -3.202, 8.909], [-10.829, -6.862, 8.909], [-11.358, 5.947, 7.134], [-5.811, 1.83, 7.134], [-4.226, -1.83, 7.134], [-2.641, -5.49, 7.134], [-12.15, -0.915, 7.134], [-9.773, 2.287, 7.134], [-8.188, -1.372, 7.134], [-6.603, -5.032, 7.134], [-5.018, -8.692, 7.134], [-3.434, -12.352, 7.134], [-10.565, -4.575, 7.134], [-8.98, -8.235, 7.134]]}}], "run_times": ["starting structure from the learned potential PET-MAD (129 atoms): 38 s on 16 vCPUs (Intel Xeon).", "r²SCAN+rVV10 relaxation in our DFT code (129 atoms): 1,234 s on 60 vCPUs (AMD EPYC).", "r²SCAN+rVV10 single point in our DFT code (129 atoms): 613 s on 60 vCPUs (AMD EPYC).", "r²SCAN+rVV10 single points on the whole and its two parts in our DFT code (129 atoms): 234 s on 60 vCPUs (AMD EPYC)."]}